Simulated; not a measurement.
{"formula": "Li2CaCeCl8", "space_group": "P-1", "property": "refractive index and optical absorption", "method": {"name": "r²SCAN+rVV10 by independent particles, moved to HSE06's gap, without excitons, local fields, phonons or spin–orbit coupling", "program": "dft", "known_error": "In our tests on 54 crystals with direct gaps over 1.2 eV, it missed the refractive index measured below the gap by 3% on average, while Abbe numbers were about a quarter too high, and absorption near the edge was often only half the measured."}, "notes": ["r²SCAN+rVV10 misplaces the f levels of Ce, so the transitions from or to them are unreliable.", "The onsets share the error of HSE06's gap. In our three tests on gaps that end in an empty f level, HSE06 without spin–orbit coupling lay 0 to 1.1 eV above the measured optical gap.", "The remaining notes are on the crystal's structure and ground state.", "The gap of a halide in r²SCAN+rVV10 is typically 25 to 35% too narrow, by our tests."], "structure": {"cell": {"a": 6.347, "b": 6.451, "c": 8.212, "alpha": 73.3, "beta": 89.94, "gamma": 78.28}, "sites": [["Li", "2i", 0.4524, 0.3594, 0.1728], ["Ca", "1a", 0, 0, 0], ["Ce", "1b", 0, 0, 0.5], ["Cl", "2i", 0.1163, 0.2315, 0.6859], ["Cl", "2i", 0.1049, 0.2533, 0.2001], ["Cl", "2i", 0.3818, 0.7499, 0.5485], ["Cl", "2i", 0.3941, 0.7417, 0.058]], "relaxed_in": "r²SCAN+rVV10", "starting_structure": "a calculated one from the Alexandria database"}, "values": {"refractive_index_at_long_wavelengths": 1.77, "electronic_permittivity": 3.13, "refractive_index_at_589_nm": 1.84, "refractive_index_at_589_nm_by_polarisation": {"at 46° from b": 1.77, "at 24° from c": 1.85, "at 33° from a": 1.88}, "birefringence_at_long_wavelengths": 0.085, "birefringence_at_589_nm": 0.109, "abbe_number": 12, "onset_of_direct_absorption_at_1_per_μm_eV": 2.93, "onset_above_band_gap_eV": 0.17, "onset_of_direct_absorption_at_10_per_μm_eV": 3.45, "direct_absorption_at_589_nm_per_μm": 0, "efficiency_of_an_ideal_solar_cell_0.5_μm_thick_by_direct_absorption_percent": 5.0}, "ground_state": {"method": "r²SCAN+rVV10", "program": "dft", "energy_above_hull_meV_per_atom": 52, "magnetic_order": "none"}, "notes_on_the_results": {"notes": ["Every transition is moved up by 1.35 eV, which makes the least direct gap 2.77 eV, as in HSE06. That is also its band gap, to within 0.02 eV.", "The transition across r²SCAN+rVV10's least direct gap, at Γ, is forbidden or nearly so: its Kane energy 2|p|²/m is under 0.01 eV. No transition at that point up to 3.0 eV higher has a mean Kane energy of 1 eV.", "Some polarisation reaches 1 per μm at 2.91 eV, and at 3.09 eV all of them do, a spread of 0.18 eV. The first polarisation lies at 30° from c and the last at 43° from b, 83° apart.", "Up to 10 eV, the mean ε₂, smoothed by 0.1 eV, has peaks of 1.5 at 3.6 eV, 1.7 at 5.6 eV, 1.9 at 7.7 eV and 2.2 at 8.7 eV.", "Sunlight (AM1.5G) offers 3.5 mA/cm² above the band gap of 2.75 eV, of which a film 500 nm thick on a mirror, with no reflection at its front, absorbs 2.2. With only the radiative loss of a perfect absorber with that gap, a film's efficiency would be 5.0%.", "Spin–orbit coupling, which is left out, narrows the band gap by 0.09 eV, and may move the onsets by as much. The Abbe number would be lower, with the edge so near to blue light."]}, "run_times": {"this_property": ["HSE06 single point with band energies (12 atoms, 60 k-points, bands at 6 k-points): 2.3 min on 32 vCPUs (Intel Xeon).", "r²SCAN+rVV10 single point with independent-particle optics (12 atoms, 60 k-points, 116 bands, k·p interpolation between the k-points): 28 s on 16 vCPUs (Intel Xeon).", "r²SCAN+rVV10 single point with independent-particle optics (12 atoms, 60 k-points, 1 k-point for the optics, 36 empty bands): 14 s on 16 vCPUs (AMD EPYC).", "Together these used 85 vCPU-minutes."]}}